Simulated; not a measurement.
{"formula": "Sr2InAl", "space_group": "P4/mmm", "property": "relaxed structure and formation energy", "method": {"name": "r²SCAN", "program": "dft", "known_error": "On alloys and other crystals with few anions or none in our tests, it missed measured formation enthalpies by 0.05 eV per atom and volumes by 1.5% on average. Its competing phases and elements may have used any of our builds. Put on one zero, their energies agreed within 0.13 meV per atom in nine of ten, but about one magnetic run in fifty ended in another state."}, "notes": ["A learned potential took the relaxation's first steps, and DFT finished it. No distortion of lower symmetry was looked for, except any that an order of spins or orbitals brings, so the crystal may be unstable against one.", "The hull is built from a list of measured and predicted phases of these elements, in the same method. Most of those were relaxed by a learned potential and then loosely by DFT, which in a few left the potential's cell as it was.", "The states at the Fermi level are averaged over about 0.1 eV.", "The formation energy is relative to fcc Sr (ferromagnetic in r²SCAN, unlike the real metal; the moments lower that metal by about 8 meV per Sr atom), tetragonal In and fcc Al.", "Our list of phases has no other structure of this formula, so none was compared."], "values": {"formation_energy_eV_per_atom": -0.321, "energy_above_hull_meV_per_atom": 102, "cohesive_energy_eV_per_atom": 2.72, "band_gap_eV": 0.0, "states_at_fermi_level_per_eV_per_atom": 0.52, "unenhanced_sommerfeld_coefficient_mJ_per_K2_per_mol_of_atoms": 1.22, "density_g_per_cm3": 4.1, "volume_Å3_per_atom": 32.12, "magnetic_order": "none", "dimensions_of_bonding": 3, "is_polar": false, "nearest_neighbours_Å": {"Sr–Al": 3.44, "Sr–In": 3.5}, "neighbours": {"Sr": "4 Al at 3.44 Å, 4 In at 3.50 Å and 5 Sr (1 at 3.91 and 4 at 4.00 Å)", "In": "8 Sr at 3.50 Å", "Al": "8 Sr at 3.44 Å [cube]"}, "shortest_distances_of_other_pairs_Å": {"In–In": 4.0, "Al–Al": 4.0}, "lowest_mixture_of_other_formulas": [{"formula": "Sr5InAl5", "space_group": "P-6m2", "share_of_atoms": 0.55, "formation_energy_eV_per_atom": -0.343, "structure_is_from": "OQMD"}, {"formula": "Sr3In2", "space_group": "C2/c", "share_of_atoms": 0.25, "formation_energy_eV_per_atom": -0.484, "structure_is_by_analogy": true}, {"formula": "SrIn", "space_group": "Fdd2", "share_of_atoms": 0.2, "formation_energy_eV_per_atom": -0.564, "structure_is_from": "the Materials Project"}], "energy_above_that_mixture_meV_per_atom": 102}, "structure": {"cell": {"a": 3.996, "c": 8.048}, "sites": [["Sr", "2g", 0, 0, 0.2568], ["In", "1c", 0.5, 0.5, 0], ["Al", "1d", 0.5, 0.5, 0.5]], "relaxed_in": "r²SCAN", "before_relaxation": {"source": "a calculated one from the Alexandria database", "space_group": "P4/mmm", "cell": {"a": 4.007, "c": 8.031}, "sites": [["Sr", "2g", 0, 0, 0.259], ["In", "1c", 0.5, 0.5, 0], ["Al", "1d", 0.5, 0.5, 0.5]]}}, "notes_on_the_results": {"notes": ["No lower state came from starting with parallel or opposed spins."]}, "run_times": {"relaxation_and_ground_state": ["The learned potential PET-MAD, first guess at the structure, which DFT may not use (4 atoms): 11 s on 4 vCPUs (AMD EPYC).", "r²SCAN single point, 9 runs: from 5 s (4 atoms, 294 k-points, light settings) to 14 s (8 atoms, 144 k-points, spin-polarised, light settings) on 4 vCPUs (Intel Xeon), summing to 89 s.", "r²SCAN relaxation (4 atoms, 294 k-points, 4 steps): 9 s on 4 vCPUs (Intel Xeon).", "r²SCAN relaxation (4 atoms, 1,690 k-points, 6 steps): 15 s on 16 vCPUs (Intel Xeon).", "r²SCAN single point with band energies (4 atoms, 384 k-points, bands at 164 k-points): 16 s on 4 vCPUs (Intel Xeon).", "Together these used 12 vCPU-minutes."]}}